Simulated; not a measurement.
{"formula": "K2Li2PbO4", "space_group": "C2/m", "property": "relaxed structure and formation energy", "method": {"name": "r²SCAN", "program": "dft", "known_error": "On oxides and halides in our tests, it missed measured formation enthalpies by 0.07 eV per atom and volumes by 1% on average. Its competing phases and elements may have used any of our builds. Put on one zero, their energies agreed within 0.13 meV per atom in nine of ten, but about one magnetic run in fifty ended in another state."}, "notes": ["A learned potential took the relaxation's first steps, and DFT finished it. No distortion of lower symmetry was looked for, except any that an order of spins or orbitals brings, so the crystal may be unstable against one.", "The values with spin–orbit coupling rest on a further run, with no atom moved. All the others leave it out. In our tests on four compounds of Pb, formation energies lay 0.12 eV per atom below measured enthalpies on average without the coupling, and 0.03 below with it.", "The hull is built from a list of measured and predicted phases of these elements, in the same method. Most of those were relaxed by a learned potential and then loosely by DFT, which in a few left the potential's cell as it was.", "Without spin–orbit coupling, which lowers free atoms of Tl, Pb, Bi and Po, the cohesive energy is too high.", "A label such as O1 counts that element's sites, in the structure's order.", "The formation energy is relative to bcc K, bcc Li, fcc Pb and O₂ molecules.", "Our list of phases has no other structure of this formula, so none was compared.", "The gap in r²SCAN is typically 20 to 30% too narrow, by our tests."], "values": {"formation_energy_eV_per_atom": -1.603, "energy_above_hull_meV_per_atom": 0, "cohesive_energy_eV_per_atom": 3.72, "band_gap_eV": 2.17, "gap_is_direct": false, "least_direct_gap_eV": 2.34, "density_g_per_cm3": 4.98, "volume_Å3_per_atom": 13.47, "magnetic_order": "none", "formation_energy_with_spin_orbit_eV_per_atom": -1.577, "band_gap_with_spin_orbit_eV": 2.2, "least_direct_gap_with_spin_orbit_eV": 2.37, "dimensions_of_bonding": 3, "is_polar": false, "nearest_neighbours_Å": {"Li–O": 1.93, "Pb–O": 2.18, "K–O": 2.83}, "neighbours": {"K": "7 O at 2.83 to 2.91 Å [1 more O at 3.51 Å]", "Li": "4 O (2 at 1.93, 1 at 1.96 and 1 at 1.98 Å) [LiO₄ tetrahedron, angles 102 to 122°]", "Pb": "6 O (2 at 2.18 and 4 at 2.25 Å) [PbO₆ octahedron, angles 83 to 97°]", "O1": "3 Li (2 at 1.93 and 1 at 1.98 Å), 1 Pb at 2.18 Å and 3 K (2 at 2.83 and 1 at 2.91 Å)", "O2": "1 Li at 1.96 Å, 2 Pb at 2.25 Å and 4 K (2 at 2.86 and 2 at 2.87 Å)"}, "shortest_distances_of_other_pairs_Å": {"Li–Li": 2.32, "Li–Pb": 2.81, "K–Li": 2.93, "K–K": 3.18, "K–Pb": 3.33, "Pb–Pb": 3.38}, "lowest_mixture_of_other_formulas": [{"formula": "K2PbO3", "space_group": "P6_3/mcm", "share_of_atoms": 0.667, "formation_energy_eV_per_atom": -1.402, "structure_is_from": "the Materials Project"}, {"formula": "Li2O", "space_group": "Fm-3m", "share_of_atoms": 0.333, "formation_energy_eV_per_atom": -1.982, "structure_is_from": "the Materials Project"}], "energy_above_that_mixture_meV_per_atom": -8}, "structure": {"cell": {"a": 12.142, "b": 3.377, "c": 6.301, "beta": 110.28}, "sites": [["K", "4i", 0.1382, 0, 0.5578], ["Li", "4i", 0.3175, 0, 0.0111], ["Pb", "2a", 0, 0, 0], ["O", "4i", 0.1913, 0, 0.1422], ["O", "4i", 0.4805, 0, 0.2211]], "relaxed_in": "r²SCAN", "before_relaxation": {"source": "a calculated one from the Alexandria database", "space_group": "C2/m", "cell": {"a": 12.364, "b": 3.436, "c": 6.421, "beta": 110.67}, "sites": [["K", "4i", 0.1385, 0, 0.5584], ["Li", "4i", 0.3181, 0, 0.0105], ["Pb", "2a", 0, 0, 0], ["O", "4i", 0.192, 0, 0.1429], ["O", "4i", 0.4815, 0, 0.2212]]}}, "notes_on_the_results": {"notes": ["Through its 4 O, Li shares edges with 2 Li and 2 Pb, and corners with 2 Li (Li–O–Li 122°) and 1 Pb. Through its 6 O, Pb shares edges with 4 Li and 2 Pb, and corners with 2 Li. That count leaves out K.", "The relaxed crystal is itself among the listed phases, one from Alexandria.", "No moments survive from a start with parallel spins.", "The band gap is indirect, from the zone-boundary point k = (1, 0, −0.5) to Γ. The least direct gap lies at Γ. Here k is in the reciprocal axes of the conventional cell."]}, "run_times": {"relaxation_and_ground_state": ["The learned potential PET-MAD, first guess at the structure, which DFT may not use (9 atoms): 19 s on 4 vCPUs (Intel Xeon).", "r²SCAN single point, 3 runs (9 atoms): from 6 s (60 k-points) to 23 s (384 k-points) on 4 vCPUs (Intel Xeon), summing to 39 s.", "r²SCAN relaxation (9 atoms, 80 k-points, 5 steps): 14 s on 4 vCPUs (Intel Xeon).", "r²SCAN single point with band energies, 2 runs (9 atoms, 80 k-points): 9 s (bands at 40 k-points) and 16 s (bands at 141 k-points) on 4 vCPUs (Intel Xeon).", "r²SCAN+SOC single point with band energies (9 atoms, 60 k-points, bands at 11 k-points): 6 s on 16 vCPUs (Intel Xeon).", "Together these used 8.1 vCPU-minutes."]}}